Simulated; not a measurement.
{"formula": "GeSb2Se4", "space_group": "R-3m", "property": "Bader charges", "method": {"name": "r²SCAN+rVV10, with Bader's analysis of the density", "program": "our DFT code", "known_error": "In our tests on over 100 crystals, our DFT code's and VASP's mean charges of an element differed by 0.01 e in the median, and by about 0.3 e at most, in perchlorates, where our DFT code's match a calculation with all the electrons."}, "notes": ["Sites are numbered by element in the order of the structure's list, and are given only where an element's atoms differ by 0.05 e or more.", "A Bader charge is not an oxidation state: in a salt it's usually smaller, and in an alloy it also counts how the atoms share the space.", "Our own script averages the atoms' charges, and gives any maximum of the density on a bond between two like atoms of a non-metal or metalloid to those atoms.", "The values leave out spin–orbit coupling.", "The remaining notes are on the crystal's structure and ground state.", "The ground state's two gaps alone don't show whether spin–orbit coupling has inverted the bands."], "caution": "The crystal's structure or ground state is in some doubt; see the notes after the results.", "structure": {"cell": {"a": 4.009, "c": 38.682}, "sites": [["Ge", "3a", 0, 0, 0], ["Sb", "6c", 0, 0, 0.4236], ["Se", "6c", 0, 0, 0.1302], ["Se", "6c", 0, 0, 0.2923]], "relaxed_in": "r²SCAN+rVV10", "starting_structure": "a calculated one from the Open Quantum Materials Database"}, "values": {"mean_charges_e": {"Ge": 0.72, "Sb": 0.97, "Se": -0.67}, "charges_of_unlike_sites_e": {"Se1": -0.6, "Se2": -0.74}, "mean_basin_volumes_Å3": {"Ge": 18.0, "Sb": 22.4, "Se": 29.2}}, "ground_state": {"method": "r²SCAN+rVV10", "program": "our DFT code", "energy_above_hull_meV_per_atom": 30, "magnetic_order": "none"}, "notes_on_the_results": {"notes": ["The remaining notes are on the crystal's structure and ground state.", "In r²SCAN+rVV10, a gap as narrow as this crystal's is often half the real one, or less."]}, "run_times": {"this_property": ["Our DFT code, r²SCAN+rVV10 single point with Bader charges (7 atoms, 256 k-points): 14 s on 4 vCPUs (AMD EPYC)."]}}